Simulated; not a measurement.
{"formula": "Cu2CoMn3(PO4)6", "space_group": "P1", "property": "magnetic ground state among collinear orders", "method": {"name": "r²SCAN+U (U = 3 eV on Cu, 2.3 eV on Co and 1.7 eV on Mn)", "program": "dft", "known_error": "On oxides and halides with a U in our tests, it told rightly whether a magnet has a net moment or is an antiferromagnet in 158 of 184, missed measured ordered moments by 0.3 μB on average, and gave an order to 10 of 11 that really have none. Its competing phases and elements may have used any of our builds. Put on one zero, their energies agreed within 0.13 meV per atom in nine of ten, but about one magnetic run in fifty ended in another state."}, "notes": ["The moments are spins alone, and a site's is that within a sphere whose radius is about 0.4 of its atom's shortest bond.", "A label such as Cu2 counts that element's sites, in the structure's order.", "In our tests on ten oxides and oxychlorides of divalent Cu, the gap in r²SCAN with a U missed measured ones by 0.4 eV on average, and was from 1.0 too narrow to 0.4 too wide.", "Where Cu is beyond divalent, the gap and the moments can be false: r²SCAN with a U gave both to LaCuO₃, whose films are paramagnetic metals (Wang et al., arXiv:2504.07369, 2025).", "With a U, an order of the d orbitals can distort a crystal far more than it really does."], "caution": "Some of these results are doubtful; see the notes after them.", "values": {"magnetic_order": "ferrimagnetic", "kind_of_order_is_decided_in_this_method": false, "net_moment_μB_per_formula_unit": 2.0, "magnetisation_T": 0.056, "site_moments_μB": {"Cu2": 0.78, "Cu1": 0.77, "Co": -3.03, "Mn1": 2.56, "Mn3": -2.54, "Mn2": 3.26, "O13": -0.06, "O8": -0.1, "O4": -0.07, "O16": -0.04, "O18": 0.06, "O1": 0.04, "O11": -0.09, "O19": 0.06, "O23": 0.05}, "list_of_orders": [{"order": "spins opposed in all of the Cu1–Mn1 pairs at 2.89 Å, all of the Co–Cu2 pairs at 2.89 Å, none of the Cu1–Mn3 pairs at 2.90 Å and none of the Cu2–Mn2 pairs at 2.94 Å", "energy_meV_per_magnetic_atom": -6.1}, {"order": "spins opposed in all of the Cu1–Mn1 pairs at 2.89 Å, none of the Co–Cu2 pairs at 2.89 Å, none of the Cu1–Mn3 pairs at 2.90 Å and all of the Cu2–Mn2 pairs at 2.94 Å", "energy_meV_per_magnetic_atom": -5.9}, {"order": "the ground state's order (spins opposed in none of the Cu1–Mn1 pairs at 2.89 Å, all of the Co–Cu2 pairs at 2.89 Å, all of the Cu1–Mn3 pairs at 2.90 Å and none of the Cu2–Mn2 pairs at 2.94 Å)", "energy_meV_per_magnetic_atom": -5.8}, {"order": "Co and Mn opposed to Cu (spins opposed in all of the Cu1–Mn1 pairs at 2.89 Å, all of the Co–Cu2 pairs at 2.89 Å, all of the Cu1–Mn3 pairs at 2.90 Å and all of the Cu2–Mn2 pairs at 2.94 Å)", "energy_meV_per_magnetic_atom": -2.1}, {"order": "parallel spins", "energy_meV_per_magnetic_atom": 0}]}, "structure": {"cell": {"a": 8.164, "b": 8.291, "c": 8.434, "alpha": 117.81, "beta": 92, "gamma": 118.4}, "sites": [["Cu", "1a", 0, 0, 0], ["Cu", "1a", 0.4989, 0.0048, 0.5037], ["Co", "1a", 0.3565, 0.2879, 0.6469], ["Mn", "1a", 0.139, 0.7145, 0.8549], ["Mn", "1a", 0.6363, 0.711, 0.3505], ["Mn", "1a", 0.8599, 0.2856, 0.145], ["P", "1a", 0.0421, 0.7866, 0.2473], ["P", "1a", 0.2526, 0.516, 0.4676], ["P", "1a", 0.4462, 0.207, 0.9604], ["P", "1a", 0.5494, 0.7888, 0.0354], ["P", "1a", 0.7465, 0.4832, 0.5297], ["P", "1a", 0.9543, 0.2159, 0.7551], ["O", "1a", 0.0092, 0.4473, 0.8269], ["O", "1a", 0.0513, 0.8161, 0.0751], ["O", "1a", 0.0871, 0.334, 0.2718], ["O", "1a", 0.1058, 0.174, 0.6854], ["O", "1a", 0.1902, 0.6352, 0.6264], ["O", "1a", 0.2407, 0.0142, 0.9348], ["O", "1a", 0.244, 0.9587, 0.4047], ["O", "1a", 0.3185, 0.39, 0.5032], ["O", "1a", 0.3868, 0.8199, 0.9944], ["O", "1a", 0.412, 0.6962, 0.4466], ["O", "1a", 0.4333, 0.1731, 0.7647], ["O", "1a", 0.4626, 0.4093, 0.1106], ["O", "1a", 0.5243, 0.5808, 0.8825], ["O", "1a", 0.5602, 0.8205, 0.2311], ["O", "1a", 0.5866, 0.3062, 0.552], ["O", "1a", 0.6154, 0.1861, 0.006], ["O", "1a", 0.6845, 0.61, 0.4911], ["O", "1a", 0.7511, 0.0534, 0.602], ["O", "1a", 0.7557, 0.9801, 0.0612], ["O", "1a", 0.8083, 0.3603, 0.3716], ["O", "1a", 0.8843, 0.8207, 0.309], ["O", "1a", 0.9118, 0.6642, 0.726], ["O", "1a", 0.9465, 0.1837, 0.9258], ["O", "1a", 0.9968, 0.5605, 0.1849]], "relaxed_in": "r²SCAN+U (U = 3 eV on Cu, 2.3 eV on Co and 1.7 eV on Mn)", "starting_structure": "a calculated one from the Alexandria database"}, "ground_state": {"method": "r²SCAN+U", "program": "dft", "energy_above_hull_meV_per_atom": 55}, "notes_on_the_results": {"notes": ["By their coarse meshes of k-points, the list's energies can be several meV off.", "The crystal's relaxation began in space group R3 with 36 atoms in the primitive cell, and didn't keep that symmetry.", "Spins are opposed in all of the Co–Cu2 pairs at 2.89 Å and in all of the Cu1–Mn3 pairs at 2.90 Å.", "This is the lowest state found from 86 collinear starts. The list's distances and energies, per Cu or Co or Mn atom, are from rougher runs with fewer k-points, on one structure close to the final one. With the two compared states relaxed and with the full k-points, this state lies 5.8 meV per Cu or Co or Mn atom below parallel spins. The order that is lowest in the list has no final run to set against this one, so the pattern of the opposed spins is in doubt. The list leaves out further states, from −5.5 up.", "The electrons with a U may settle in several states, and this is the lowest that a search found in this cell. The orbitals with a U have less symmetry than the starting structure, and the atoms were free to follow. A run that starts from free atoms' orbitals, with high parallel spins, ends instead in a metal. That lies 14 meV per atom above the lowest state that a search of the orbitals finds, with both on a starting guess that a learned potential had relaxed and DFT hadn't."]}}